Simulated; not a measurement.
{"formula": "LaMgRh2Si2", "space_group": "P-3m1", "property": "electric field gradients and quadrupole couplings", "method": {"name": "r²SCAN", "program": "dft", "known_error": "In our tests on 74 crystals, 83 quadrupole couplings of various elements lay typically 10% from the measured ones, and within 25% four times in five, though small ones can be far off."}, "notes": ["The gradients are for atoms at rest. Vzz is the tensor's principal value of largest size. A coupling is the size of eQVzz/h, for the isotope's tabulated quadrupole moment Q (Stone, IAEA, INDC(NDS)-0833, 2021)."], "caution": "Some of these results are doubtful; see the notes after them.", "structure": {"cell": {"a": 4.222, "c": 7.053}, "sites": [["La", "1a", 0, 0, 0], ["Mg", "1b", 0, 0, 0.5], ["Rh", "2d", "1/3", "2/3", 0.3647], ["Si", "2d", "1/3", "2/3", 0.7098]], "relaxed_in": "r²SCAN", "starting_structure": "a calculated one from the Alexandria database"}, "values": {"sites": {"La": {"Vzz_1e21_V_per_m2": -0.15, "asymmetry": 0.0, "Vzz_axis": "along c (towards a neighbouring Mg)", "isotope": "139La", "quadrupole_coupling_size_MHz": 0.768, "highest_NQR_line_MHz": 0.165}, "Mg": {"Vzz_1e21_V_per_m2": 2.36, "asymmetry": 0.0, "isotope": "25Mg", "quadrupole_coupling_size_MHz": 11.4, "highest_NQR_line_MHz": 3.41}, "Rh": {"Vzz_1e21_V_per_m2": 2.16, "asymmetry": 0.0}, "Si": {"Vzz_1e21_V_per_m2": -1.15, "asymmetry": 0.0}}}, "ground_state": {"method": "r²SCAN", "program": "dft", "energy_above_hull_meV_per_atom": 23, "magnetic_order": "none"}, "notes_on_the_results": {"notes": ["At La, a coarser mesh of k-points changes the gradient by 8%.", "At Mg, Rh and Si, a coarser mesh of k-points may change the gradient by up to a quarter, or by 0.04 × 10²¹ V/m² where it is small."]}, "run_times": {"this_property": ["r²SCAN single point with electric field gradients (6 atoms, 4,356 k-points): 10 s on 16 vCPUs (AMD EPYC).", "r²SCAN single point with electric field gradients (6 atoms, 2,025 k-points): 21 s on 4 vCPUs (AMD EPYC).", "Together these used 4.1 vCPU-minutes."]}}